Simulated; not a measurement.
{"formula": "Ti2W2Mn", "space_group": "I4/mmm", "property": "electric field gradients and quadrupole couplings", "method": {"name": "r²SCAN", "program": "dft", "known_error": "In our tests on 74 crystals, none a known magnet or with a U, 83 quadrupole couplings lay typically 10% from the measured ones, but small ones can be far off, and in four salts with nearly degenerate d orbitals Fe's Mössbauer splittings were mostly 1.6 to 3 times too large."}, "notes": ["The gradients are for atoms at rest. Vzz is the tensor's principal value of largest size. A coupling is the size of eQVzz/h, for the isotope's tabulated quadrupole moment Q (Stone, IAEA, INDC(NDS)-0833, 2021).", "Spin–orbit coupling is left out, which can move the gradients at and beside W. In our tests it moved some heavy elements' by next to nothing, and Bi's in Bi₂Se₃ by over half.", "We haven't compared a gradient at W with measurement, so the known error doesn't cover it.", "The gradients are those of the magnetic state, whose order, uneven filling of the orbitals or slight distortion can give a site a gradient or an asymmetry that the structure's symmetry forbids. Where it makes a site's atoms differ, the largest is given. An NQR line leaves out the hyperfine field of that order, which would split it.", "The remaining notes are on the crystal's structure and ground state.", "r²SCAN can give a metal moments that are too large, or that the real one lacks, and can choose the wrong order."], "caution": "Some of these results are doubtful; see the notes after them.", "structure": {"cell": {"a": 3.15, "c": 15.643}, "sites": [["Ti", "4e", 0, 0, 0.4018], ["W", "4e", 0, 0, 0.2017], ["Mn", "2a", 0, 0, 0]], "relaxed_in": "r²SCAN", "starting_structure": "a calculated one from the Alexandria database"}, "values": {"sites": {"Ti": {"Vzz_1e21_V_per_m2": 0.35, "asymmetry": 0.0, "isotope": "49Ti", "quadrupole_coupling_size_MHz": 2.11, "highest_NQR_line_MHz": 0.453}, "W": {"Vzz_1e21_V_per_m2": 3.07, "asymmetry": 0.0}, "Mn": {"Vzz_1e21_V_per_m2": -1.28, "asymmetry": 0.0, "Vzz_axis": "along c", "isotope": "55Mn", "quadrupole_coupling_size_MHz": 10.2, "highest_NQR_line_MHz": 3.05}}}, "ground_state": {"method": "r²SCAN", "program": "dft", "energy_above_hull_meV_per_atom": 39, "magnetic_order": "ferromagnetic"}, "notes_on_the_results": {"notes": ["By Löwdin's projections, Mn's d orbitals hold 5.76 electrons, and dxy + dx²−y² − (dxz + dyz)/2 − dz² is +0.08, with z along the axis of Vzz. These counts move charge from anions to cations, so they compare only between sites with like neighbours, and to about 0.03 electron. A positive imbalance makes Vzz more positive, but uneven p orbitals, which aren't counted, often outweigh it.", "At Ti and W, a coarser mesh of k-points may change the gradient by up to a quarter, or by 0.04 × 10²¹ V/m² where it is small."]}, "run_times": {"this_property": ["r²SCAN single point with electric field gradients (5 atoms, 5,400 k-points, spin-polarised): 60 s on 16 vCPUs (AMD EPYC).", "r²SCAN single point with electric field gradients (5 atoms, 2,352 k-points, spin-polarised): 2.5 min on 4 vCPUs (AMD EPYC).", "r²SCAN single point (5 atoms, 1,152 k-points, spin-polarised): 39 s on 4 vCPUs (AMD EPYC).", "Together these used 28 vCPU-minutes."]}}